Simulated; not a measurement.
{"formula": "UTe4Br5", "space_group": "P-1", "property": "effective masses", "method": {"name": "r²SCAN+rVV10 without spin–orbit coupling or phonons, as the bare bands' conductivity masses, averaged over each edge's carriers at 300 K", "program": "The DFT code and BoltzTraP2 26.3.1"}, "notes": ["A carrier's mass is the harmonic mean over directions.", "The distance to the next band is the least at one k-point, among the states within 0.1 eV of the edge.", "The moments are held in their order, which a real crystal may have lost at 300 K. Another order, even of nearly the same energy, can halve or double a heavy mass.", "Values are capped at 50 mₑ. A heavier mass is only rough, and the interpolation's noise can make it far too light.", "In reality an actinide's 5f bands are much changed by spin–orbit coupling and by correlation, which are left out, so the figures for any edge that is made of them are only a rough guide.", "Coordinates of k are in the reciprocal axes of the conventional cell.", "The remaining notes are on the crystal's structure and ground state.", "A partly filled 5f shell has several states in r²SCAN, and a calculation can end in one that is up to 0.1 eV per atom above the lowest, with another gap and another ranking of the magnetic orders.", "The ground state's moments on uranium are the spins alone, without the orbital moments that spin–orbit coupling brings. The real moments on uranium, and their order, may be quite different, or they may vanish.", "r²SCAN puts the filled 5f levels of uranium too high and the empty ones too low, so the real gap may be much wider than r²SCAN's, as it was by 1.5 to 2 eV in our tests of three dioxides.", "With spin–orbit coupling a gap in r²SCAN+rVV10 is usually too narrow, so it needn't be nearer the real one than the gap without.", "r²SCAN+rVV10 can choose the wrong magnetic order, or give one to a crystal that really has none."], "caution": "Some of these results are doubtful; see the notes after them.", "structure": {"cell": {"a": 9.045, "b": 12.022, "c": 13.679, "alpha": 81.3, "beta": 75.89, "gamma": 78.96}, "sites": [["U", "2i", 0.0787, 0.283, 0.2608], ["U", "2i", 0.3748, 0.8057, 0.8042], ["Te", "2i", 0.0037, 0.7907, 0.1358], ["Te", "2i", 0.0023, 0.8511, 0.3132], ["Te", "2i", 0.2308, 0.3549, 0.7993], ["Te", "2i", 0.2283, 0.6746, 0.3857], ["Te", "2i", 0.3421, 0.3222, 0.5903], ["Te", "2i", 0.3815, 0.6057, 0.1967], ["Te", "2i", 0.4099, 0.8349, 0.3922], ["Te", "2i", 0.4626, 0.217, 0.8801], ["Br", "2i", -0.0052, 0.4875, 0.3602], ["Br", "2i", 0.0333, 0.8588, 0.8503], ["Br", "2i", 0.0394, 0.1332, 0.4322], ["Br", "2i", 0.1275, 0.4205, 0.0852], ["Br", "2i", 0.2633, 0.6693, 0.6846], ["Br", "2i", 0.291, 0.937, 0.9702], ["Br", "2i", 0.3408, 0.1144, 0.182], ["Br", "2i", 0.3595, 0.9739, 0.6453], ["Br", "2i", 0.3563, 0.3222, 0.3249], ["Br", "2i", 0.3764, 0.617, 0.9381]], "relaxed_in": "r²SCAN+rVV10", "starting_structure": "a measured one from the Crystallography Open Database"}, "values": {"electron_mass_mₑ": 24, "electron_masses_by_direction_mₑ": {"along a": 8.8, "at 15° from the normal to the ab plane": "over 50", "at 9° from the normal to the ac plane": "over 50"}, "electron_density_of_states_mass_mₑ": 7.8, "effective_density_of_conduction_states_at_300_K_per_cm3": 5.5e+20, "conduction_bottom_at": "zone-boundary point k = (0, 0.5, 0)", "distance_to_the_next_conduction_band_of_its_spin_eV": 0.02, "hole_mass_mₑ": 7.8, "hole_masses_by_direction_mₑ": {"at 2° from a": 3.4, "at 6° from the normal to the ac plane": 12, "normal to the ab plane": "over 50"}, "hole_density_of_states_mass_mₑ": 4.9, "effective_density_of_valence_states_at_300_K_per_cm3": 2.7e+20, "valence_top_at": "zone-boundary point k = (0.5, 0.5, 0.5)", "distance_to_the_next_valence_band_of_its_spin_eV": 0.0}, "ground_state": {"method": "r²SCAN+rVV10", "program": "dft", "energy_above_hull_meV_per_atom": 0, "magnetic_order": "antiferromagnetic", "kind_of_order_is_decided_in_this_method": false}, "notes_on_the_results": {"notes": ["Electrons, whose edge lies at the zone-boundary point k = (0, 0.5, 0): 8.80 mₑ along a, 170 at 15° from the normal to the ab plane and 220 at 9° from the normal to the ac plane, with a harmonic mean of 24.1. Their density-of-states mass, with all bands and valleys, is 7.85 mₑ. At the edge's own wavevector, the next band of its spin lies 0.13 eV higher. Among the states within 0.1 eV of the edge, that vertical distance falls to about 0.02 eV.", "Holes, whose edge lies at the zone-boundary point k = (0.5, 0.5, 0.5): 3.44 mₑ at 2° from a, 11.5 at 6° from the normal to the ac plane and 110 normal to the ab plane, with a harmonic mean of 7.76. Their density-of-states mass, with all bands and valleys, is 4.90 mₑ. At the edge's own wavevector, the next band of its spin lies 0.07 eV lower. Among the states within 0.1 eV of the edge, that vertical distance falls to zero.", "HSE06 puts the conduction bottom at zone-boundary point k = (0.5, 0.5, 0.5), so the electrons' masses may differ from these.", "The gap of these bands, 0.94 eV, is well under HSE06's, 1.92, so their edges may be other states than the real ones, or have other shapes.", "The remaining notes are on the crystal's structure and ground state.", "The magnetic order is undecided, since the lowest states are too close to rank with confidence.", "The gap depends on the order: in r²SCAN+rVV10 and on the same k-points, another state, with a net moment of 2.0 μB per formula unit, has a gap that is 0.05 eV narrower.", "The ground state's band edges weren't searched for again with spin–orbit coupling, so its gap with that may be too wide."], "on_the_method": {"known_error": "We have no test on magnets or on bands as narrow as its electrons' and holes', whose masses depend strongly on the functional, and whose real carriers often hop as small polarons."}}, "run_times": {"this_property": ["r²SCAN+rVV10 single point with band energies, 6 runs (40 atoms, 32 k-points, spin-polarised): from 3.4 min (bands at 23 k-points) to 19 min (bands at 160 k-points) on 16 vCPUs, summing to 58 min.", "BoltzTraP2, band interpolation and Boltzmann transport (40 atoms, 32 bands, 129 irreducible k-points): 4 s on 4 vCPUs (Intel Xeon).", "Together these used 16 vCPU-hours."]}}